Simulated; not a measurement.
{"formula": "Gd2TiO5", "space_group": "P2_1/c", "property": "Bader charges", "method": {"name": "r²SCAN, with Bader's analysis of the density", "program": "our DFT code", "known_error": "In our tests on over 100 crystals, our DFT code's and VASP's mean charges of an element differed by 0.01 e in the median, and by about 0.3 e at most, in perchlorates, where our DFT code's match a calculation with all the electrons."}, "notes": ["Sites are numbered by element in the order of the structure's list, and are given only where an element's atoms differ by 0.05 e or more.", "A Bader charge is not an oxidation state: in a salt it's usually smaller, and in an alloy it also counts how the atoms share the space.", "Our own script averages the atoms' charges, and gives any maximum of the density on a bond between two like atoms of a non-metal or metalloid to those atoms.", "The remaining notes are on the crystal's structure and ground state.", "In a wide-gap oxide of Ti, V, Nb, Ta, Mo or W, the gap in r²SCAN is typically 0 to 15% below the measured edge of absorption, by our tests.", "r²SCAN can choose the wrong magnetic order, or give one to a crystal that really has none."], "caution": "The crystal's structure or ground state is in some doubt; see the notes after the results.", "values": {"mean_charges_e": {"Gd": 2.18, "Ti": 2.22, "O": -1.32}, "charges_of_unlike_sites_e": {"O1": -1.39, "O2": -1.33, "O3": -1.3, "O4": -1.25, "O5": -1.3}, "mean_basin_volumes_Å3": {"Gd": 14.6, "Ti": 8.6, "O": 15.5}}, "structure": {"cell": {"a": 9.495, "b": 7.067, "c": 6.916, "beta": 97.53}, "sites": [["Gd", "4e", 0.0316, 0.1194, 0.228], ["Gd", "4e", 0.3489, 0.1442, 0.9716], ["Ti", "4e", 0.2992, 0.6027, 0.9733], ["O", "4e", 0.1035, 0.1198, 0.9134], ["O", "4e", 0.107, 0.6439, 0.9638], ["O", "4e", 0.2803, 0.0711, 0.2722], ["O", "4e", 0.3604, 0.0697, 0.653], ["O", "4e", 0.4042, 0.6815, 0.4821]], "relaxed_in": "r²SCAN", "starting_structure": "a calculated one from the Alexandria database"}, "ground_state": {"method": "r²SCAN", "program": "our DFT code", "energy_above_hull_meV_per_atom": 48, "magnetic_order": "antiferromagnetic", "kind_of_order_is_decided_in_this_method": false}, "notes_on_the_results": {"notes": ["The remaining notes are on the crystal's structure and ground state.", "The crystal lies 48 meV per atom above another structure of this formula, one from the Materials Project in space group Pnma.", "The magnetic order is undecided, since the lowest states are too close to rank with confidence."]}, "run_times": {"this_property": ["Our DFT code, r²SCAN single point with Bader charges (32 atoms, 90 k-points, spin-polarised): 2.6 min on 16 vCPUs (AMD EPYC)."]}}